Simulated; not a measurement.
{"material": "amorphous SiO₂/largely crystalline HfO₂ with an oxide layer of 50% Rb and 50% Sr, at 10.9×10¹⁴ cations/cm²", "family": "thinner and thicker dipole layers between amorphous silica and largely crystalline hafnia", "design": {"dopant": "Rb", "codopant": "Sr", "share": 50, "cations": 12}, "added_cations_1e14_per_cm2": {"Rb": 5.44, "Sr": 5.44}, "method": "Learned potentials made this structure. NEP89 quenched the two films, and PET-MAD relaxed them, and then, with every mass set to 25 u, melted the middle of the stack at 5000 K, held it at 3200 K for 4.5 ps, cooled it to 1400 K in 9 ps and then to 100 K, and relaxed it. r²SCAN at 500 eV (PAW, Γ point, dipole correction) then relaxed it for up to 12 steps, towards 0.12 eV/Å. Atoms tagged 0 stayed where the potentials put them, and those tagged 2 moved as one body. The undoped stacks' and crystalline oxides' values were calculated beforehand in the DFT code, with the same PAW files. A threshold shift is the vacuum step of a blank, which is the same stack with a layer of HfO₂, less this stack's. The blank's layer has as many cations as this one. What HSE06 adds to the blank is taken from a blank with eight. No cell was tested for whether bonds still join the silica to the hafnia.", "check_against_measurements": "At this dose the method failed its check. With La, Al and Y, mean shifts from the blank were 0.37 V off, where predicting no shift gives 0.29, though the three came out in the measured order. From the stack with no layer, which wasn't the check's zero, they were 0.20 V off. The measured values were interpolated or scaled from other doses, and the other elements and quantities are unchecked at this one. No measured shift was compared for Rb. Measured with Sr alone, in other stacks: the most negative of five caps of unknown dose (Kirsch et al., Applied Physics Letters, 2008), whose shifts were 0.25 to 0.6 V in size (Sivasubramani et al., VLSI Symposium 2007).", "limits": "There is no silicon channel, gate metal or fixed charge, and the layer was put at the interface by hand. The potentials have no explicit long-range electrostatics. PET-MAD's energies favour large dipoles more than r²SCAN's do, so it probably exaggerates differences between layers. The slab's free faces can set its gap. The melt's height is fixed by an assumed volume for each oxide, which the added thickness mostly repeats.", "note": "This is one small glass. Its step scatters from glass to glass by 0.6 to 1.2 V, depending on the layer, so only the mean of many is a prediction. A state's shares are as the DFT code divides it among the atoms, and another division would give other shares.", "zero_of_the_shifts": "The blank only adds HfO₂ to HfO₂, which should shift nothing, yet its vacuum step lies 0.41 ± 0.05 V from that of the stack with no layer, for an unknown cause. So the zero of these shifts is unsure by about that much, and those from the blank were mostly more negative than the measured ones.", "threshold_shift_of_all_cells_V": {"mean": -2.36, "standard_error": 0.113, "cells": 120, "mean_from_the_stack_with_no_layer": -1.944}, "r2SCAN": {"vacuum_step_hafnia_less_silica_eV": 1.688, "slab_gap_eV": 2.271, "highest_filled_state_shares": {"O": 0.93, "Si": 0.0, "Hf": 0.05, "Rb": 0.01, "Sr": 0.01}, "lowest_empty_state_shares": {"O": 0.7, "Si": 0.27, "Hf": 0.0, "Rb": 0.02, "Sr": 0.01}, "threshold_shift_V": -4.234, "largest_force_left_eV_per_angstrom": 0.29, "dopants": {"Rb": {"effective_coordination_number": 4.35, "oxygen_bond_angstrom": 2.824, "share_of_its_oxygens_on_Si": 0.58, "share_of_its_oxygens_on_Hf": 0.42}, "Sr": {"effective_coordination_number": 5.05, "oxygen_bond_angstrom": 2.475, "share_of_its_oxygens_on_Si": 0.25, "share_of_its_oxygens_on_Hf": 0.75}}, "Si_O_Si_bridges": 45, "oxygens_on_one_Si": 6, "O_O_bonds": 0}, "structure_from_the_learned_potentials": {"cell_angstrom": [10.5, 10.5, 31.0], "elements": "O O Si O O O O Si Si O O Si O O O Si O O Si Si Si O O Si O O O Si O O Si Si O O O O O Si Si O O O Si Si O O Si O O Si O O O O O O O O O Si O Si Si O O O O Si Si O O Si Hf O O O Hf Hf O O O Hf O Hf O Hf Hf O O Hf Hf O O O O Hf O O O O Hf Hf O Hf Hf O O O O O O O O O Hf Hf Hf Hf O O O O O Hf O O Hf O O O O Hf O O O Hf Hf O O O Hf O O O O Rb Rb Rb O O Rb Sr O O Sr Rb Sr Sr O Sr Rb O Sr O O", "tags": "100010111010110001101101111100110011101101010001000101011110010100001000112212121111212222222122211212122112112211121222122111111112122211221221111111111111111111111", "positions_angstrom": [[1.048, 2.648, 13.552], [0.514, 7.755, 8.179], [7.578, 5.099, 6.217], [5.448, 2.96, 7.571], [0.273, 9.893, 10.71], [6.96, 9.418, 6.0], [8.374, 8.252, 11.122], [0.018, 1.579, 13.048], [2.53, 0.617, 9.527], [1.35, 4.02, 5.633], [0.848, 0.089, 13.091], [0.034, 3.964, 6.617], [1.198, 1.518, 9.548], [4.048, 0.397, 13.792], [3.249, 5.728, 5.863], [6.077, 6.374, 8.471], [7.47, 6.648, 5.644], [9.616, 6.301, 9.648], [10.229, 0.866, 10.222], [3.808, 7.034, 6.627], [5.413, 3.138, 11.091], [6.092, 4.336, 11.877], [5.039, 7.69, 5.798], [7.666, 0.753, 14.186], [10.426, 6.857, 12.061], [8.342, 0.377, 10.764], [6.417, 2.142, 10.3], [6.479, 5.912, 11.647], [6.71, 7.757, 7.904], [0.316, 5.029, 7.809], [6.88, 0.654, 9.921], [1.497, 9.835, 11.798], [4.504, 6.445, 8.001], [2.979, 3.756, 7.704], [10.217, 1.933, 11.463], [2.742, 0.15, 11.088], [8.107, 5.77, 11.763], [4.164, 3.02, 8.528], [9.13, 6.804, 11.1], [7.718, 9.833, 13.226], [4.05, 3.232, 5.38], [1.665, 6.242, 10.044], [5.555, 2.891, 5.965], [7.68, 9.593, 11.642], [9.461, 0.794, 8.811], [3.743, 1.508, 8.937], [9.966, 0.881, 7.282], [6.244, 9.944, 10.864], [0.534, 10.145, 6.969], [2.902, 4.169, 6.113], [2.411, 9.718, 8.708], [6.15, 6.244, 10.053], [6.595, 4.036, 5.453], [4.412, 2.381, 12.087], [0.008, 2.388, 7.005], [6.492, 1.66, 13.488], [5.804, 6.927, 12.611], [2.312, 5.686, 12.516], [1.981, 8.302, 11.981], [0.559, 6.25, 8.82], [9.084, 4.483, 6.052], [4.818, 1.755, 13.642], [1.488, 8.949, 7.623], [4.417, 3.788, 9.935], [8.576, 0.774, 6.472], [6.12, 1.372, 5.79], [6.996, 5.216, 7.753], [7.029, 0.372, 6.726], [1.507, 6.732, 11.689], [2.605, 8.134, 6.737], [6.599, 0.377, 8.35], [6.583, 7.89, 6.28], [4.755, 5.034, 18.762], [10.492, 5.78, 21.223], [6.504, 5.449, 25.612], [1.585, 0.201, 23.806], [3.652, 3.599, 21.326], [2.696, 8.948, 24.087], [5.528, 1.128, 20.827], [9.362, 3.699, 23.607], [1.91, 4.04, 20.529], [10.451, 3.653, 20.99], [4.996, 6.762, 19.791], [6.966, 2.902, 20.607], [4.061, 1.951, 25.576], [2.069, 9.92, 17.983], [0.109, 0.197, 25.193], [4.115, 0.201, 23.612], [9.31, 1.95, 25.567], [2.699, 1.95, 24.096], [7.946, 5.448, 24.084], [9.309, 5.453, 25.563], [6.505, 8.944, 25.612], [3.057, 1.79, 21.974], [1.253, 1.949, 25.62], [5.36, 0.195, 25.197], [4.112, 3.698, 23.612], [0.115, 10.386, 17.568], [5.449, 8.857, 21.516], [6.831, 3.696, 23.805], [5.395, 6.741, 21.728], [5.359, 7.196, 25.19], [1.101, 8.125, 18.487], [5.36, 3.697, 25.197], [7.948, 1.948, 24.089], [7.367, 6.09, 21.879], [3.521, 5.587, 21.96], [1.582, 3.699, 23.806], [10.472, 8.768, 20.927], [2.703, 8.953, 22.054], [9.359, 7.197, 23.6], [6.832, 0.197, 23.802], [8.548, 3.979, 20.573], [7.955, 1.438, 21.782], [1.961, 3.339, 18.368], [0.107, 3.698, 25.195], [6.879, 10.121, 20.677], [2.696, 5.45, 24.09], [1.251, 5.451, 25.614], [9.363, 0.202, 23.605], [2.504, 1.457, 17.832], [4.11, 7.196, 23.606], [6.504, 1.945, 25.616], [3.845, 10.408, 21.416], [6.4, 9.822, 18.843], [3.371, 10.02, 19.541], [9.769, 0.112, 21.55], [8.14, 9.057, 22.013], [8.842, 8.066, 17.099], [5.548, 4.358, 20.862], [0.279, 1.755, 21.552], [0.107, 7.198, 25.187], [8.834, 0.007, 19.738], [1.578, 7.199, 23.795], [4.062, 8.946, 25.562], [7.946, 8.947, 24.082], [9.737, 8.83, 18.649], [3.992, 3.152, 19.281], [6.83, 7.198, 23.795], [1.254, 8.945, 25.612], [9.09, 7.154, 21.397], [9.311, 8.949, 25.557], [4.06, 5.451, 25.567], [6.93, 2.567, 18.719], [9.143, 1.427, 13.857], [9.565, 5.414, 17.851], [4.986, 8.67, 14.704], [6.611, 4.448, 14.865], [5.76, 5.521, 17.194], [1.367, 3.578, 16.547], [4.282, 8.191, 10.549], [2.166, 3.495, 11.661], [8.404, 7.494, 19.599], [7.52, 0.54, 15.725], [2.35, 1.554, 15.417], [2.899, 5.401, 15.43], [4.988, 1.139, 18.207], [2.005, 7.087, 20.519], [2.927, 9.592, 16.333], [6.637, 7.696, 17.961], [10.288, 8.78, 15.086], [2.903, 5.275, 18.224], [8.954, 1.581, 17.765], [0.045, 3.132, 19.031], [4.386, 2.862, 14.71]]}, "structure_after_r2SCAN": {"cell_angstrom": [10.5, 10.5, 31.0], "elements": "O O Si O O O O Si Si O O Si O O O Si O O Si Si Si O O Si O O O Si O O Si Si O O O O O Si Si O O O Si Si O O Si O O Si O O O O O O O O O Si O Si Si O O O O Si Si O O Si Hf O O O Hf Hf O O O Hf O Hf O Hf Hf O O Hf Hf O O O O Hf O O O O Hf Hf O Hf Hf O O O O O O O O O Hf Hf Hf Hf O O O O O Hf O O Hf O O O O Hf O O O Hf Hf O O O Hf O O O O Rb Rb Rb O O Rb Sr O O Sr Rb Sr Sr O Sr Rb O Sr O O", "tags": "100010111010110001101101111100110011101101010001000101011110010100001000112212121111212222222122211212122112112211121222122111111112122211221221111111111111111111111", "positions_angstrom": [[1.031, 2.453, 13.764], [0.514, 7.755, 8.179], [7.578, 5.099, 6.217], [5.448, 2.96, 7.571], [0.284, 9.815, 10.675], [6.96, 9.418, 6.0], [8.351, 8.092, 11.047], [0.052, 1.426, 13.117], [2.529, 0.618, 9.546], [1.35, 4.02, 5.633], [0.881, -0.065, 13.116], [0.034, 3.964, 6.617], [1.171, 1.462, 9.522], [4.234, -0.021, 13.759], [3.249, 5.728, 5.863], [6.077, 6.374, 8.471], [7.47, 6.648, 5.644], [9.61, 6.24, 9.602], [10.251, 0.81, 10.238], [3.808, 7.034, 6.627], [5.537, 2.973, 11.038], [6.042, 4.207, 11.915], [5.039, 7.69, 5.798], [7.8, 0.384, 14.264], [10.427, 6.712, 12.038], [8.425, 0.245, 10.748], [6.671, 2.136, 10.244], [6.5, 5.764, 11.631], [6.71, 7.757, 7.904], [0.316, 5.029, 7.809], [6.997, 0.603, 9.904], [1.492, 9.76, 11.774], [4.504, 6.445, 8.001], [2.979, 3.756, 7.704], [10.225, 1.784, 11.543], [2.732, 0.108, 11.092], [8.122, 5.579, 11.67], [4.164, 3.02, 8.528], [9.135, 6.664, 11.074], [7.816, 9.59, 13.167], [4.05, 3.232, 5.38], [1.673, 6.269, 10.014], [5.555, 2.891, 5.965], [7.733, 9.453, 11.586], [9.461, 0.794, 8.811], [3.743, 1.508, 8.937], [9.966, 0.881, 7.282], [6.314, 9.898, 10.818], [0.534, 10.145, 6.969], [2.902, 4.169, 6.113], [2.411, 9.718, 8.708], [6.132, 6.164, 10.046], [6.595, 4.036, 5.453], [4.711, 1.969, 11.96], [0.008, 2.388, 7.005], [6.587, 1.346, 13.717], [5.894, 6.782, 12.632], [2.405, 5.746, 12.524], [1.948, 8.237, 11.929], [0.559, 6.25, 8.82], [9.084, 4.483, 6.052], [4.936, 1.369, 13.566], [1.488, 8.949, 7.623], [4.526, 3.691, 9.95], [8.576, 0.774, 6.472], [6.12, 1.372, 5.79], [6.996, 5.216, 7.753], [7.029, 0.372, 6.726], [1.515, 6.668, 11.657], [2.605, 8.134, 6.737], [6.599, 0.377, 8.35], [6.583, 7.89, 6.28], [5.158, 3.718, 19.015], [10.776, 4.391, 21.38], [6.806, 4.042, 25.74], [1.887, -1.206, 23.934], [3.912, 2.24, 21.496], [2.998, 7.541, 24.216], [5.796, -0.171, 21.018], [9.664, 2.292, 23.735], [2.169, 2.657, 20.699], [10.723, 2.275, 21.154], [5.394, 5.463, 19.981], [7.216, 1.569, 20.871], [4.363, 0.544, 25.704], [2.308, 8.83, 18.008], [0.411, -1.209, 25.321], [4.417, -1.205, 23.74], [9.612, 0.544, 25.695], [3.001, 0.544, 24.224], [8.248, 4.041, 24.212], [9.61, 4.047, 25.691], [6.807, 7.537, 25.74], [3.316, 0.416, 22.116], [1.554, 0.542, 25.748], [5.662, -1.212, 25.325], [4.414, 2.291, 23.74], [0.331, 9.184, 17.678], [5.743, 7.533, 21.666], [7.133, 2.289, 23.933], [5.693, 5.393, 21.927], [5.661, 5.789, 25.318], [1.478, 6.952, 18.523], [5.662, 2.29, 25.326], [8.249, 0.541, 24.218], [7.669, 4.745, 21.965], [3.774, 4.216, 22.088], [1.884, 2.292, 23.934], [10.789, 7.372, 21.025], [3.013, 7.569, 22.153], [9.661, 5.791, 23.729], [7.134, -1.21, 23.93], [8.82, 2.595, 20.753], [8.245, 0.036, 21.917], [2.246, 2.206, 18.544], [0.409, 2.292, 25.323], [7.158, 8.813, 20.89], [2.998, 4.044, 24.218], [1.553, 4.044, 25.742], [9.665, -1.204, 23.733], [2.766, 0.37, 17.754], [4.412, 5.789, 23.734], [6.806, 0.538, 25.744], [4.099, 9.066, 21.552], [6.678, 8.596, 19.018], [3.552, 8.914, 19.634], [10.085, -1.306, 21.692], [8.442, 7.663, 22.123], [9.114, 6.894, 17.145], [5.824, 3.048, 21.071], [0.56, 0.348, 21.618], [0.409, 5.791, 25.315], [9.134, -1.396, 19.88], [1.88, 5.792, 23.923], [4.364, 7.54, 25.69], [8.248, 7.54, 24.21], [10.067, 7.509, 18.745], [4.252, 1.866, 19.45], [7.132, 5.791, 23.923], [1.555, 7.538, 25.74], [9.388, 5.776, 21.511], [9.613, 7.542, 25.686], [4.362, 4.044, 25.696], [7.125, 1.369, 18.962], [9.175, 1.202, 13.918], [9.213, 3.823, 18.082], [5.328, 8.288, 14.844], [6.712, 3.991, 14.921], [6.246, 4.201, 17.492], [1.657, 2.722, 16.772], [4.338, 8.153, 10.826], [2.818, 3.513, 12.794], [8.814, 6.081, 19.643], [7.766, -0.1, 15.748], [2.446, 0.928, 15.448], [2.383, 5.386, 16.45], [5.229, -0.096, 18.46], [2.292, 5.736, 20.642], [3.102, 8.384, 16.343], [6.94, 6.453, 18.181], [10.208, 8.172, 15.121], [3.29, 4.107, 18.592], [9.136, 0.314, 18.087], [0.318, 1.867, 19.153], [4.28, 2.567, 14.42]]}, "run_times": ["melt and quench of 2 cells with the learned potential PET-MAD, 64 runs (165 atoms): 2,137 to 5,387 s each on 4 vCPUs (AMD EPYC, Intel Xeon).", "r²SCAN relaxation, 121 runs (165 atoms): 129 to 1,321 s each on 16 vCPUs (AMD EPYC, Intel Xeon).", "HSE06 single point, 4 runs (165 atoms): 450 to 978 s each on 16 vCPUs (AMD EPYC, Intel Xeon)."]}